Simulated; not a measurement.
{"formula": "La2Rh4PdGe3", "space_group": "P-4m2", "property": "electric field gradients and quadrupole couplings", "method": {"name": "r²SCAN", "program": "our DFT code", "known_error": "In our tests on 74 crystals, 83 quadrupole couplings of various elements lay typically 10% from the measured ones, and within 25% four times in five, though small ones can be far off."}, "notes": ["The gradients are for atoms at rest. Vzz is the tensor's principal value of largest size. A coupling is the size of eQVzz/h, for the isotope's tabulated quadrupole moment Q (Stone, IAEA, INDC(NDS)-0833, 2021). A site's number counts its element's sites in the structure's order.", "The gradient at Pd is what is left of large parts that cancel. In our repeats of gradients over 0.3 × 10²¹ V/m² that passed our other checks, our DFT code's and VASP's sizes differed by over a quarter at 3 of 36 sites of Pd and 12 of 55 of Pt."], "values": {"sites": {"La": {"Vzz_1e21_V_per_m2": 3.85, "asymmetry": 0.75, "Vzz_axis": "along c", "isotope": "139La", "quadrupole_coupling_size_MHz": 19.2, "highest_NQR_line_MHz": 3.86}, "Rh1": {"Vzz_1e21_V_per_m2": 3.76, "asymmetry": 0.0}, "Rh2": {"Vzz_1e21_V_per_m2": 3.96, "asymmetry": 0.0}, "Rh3": {"Vzz_1e21_V_per_m2": -5.59, "asymmetry": 0.02}, "Pd": {"Vzz_1e21_V_per_m2": -0.65, "asymmetry": 0.0, "isotope": "105Pd", "quadrupole_coupling_size_MHz": 10.3, "highest_NQR_line_MHz": 3.1}, "Ge1": {"Vzz_1e21_V_per_m2": -6.27, "asymmetry": 0.0, "isotope": "73Ge", "quadrupole_coupling_size_MHz": 29.7, "highest_NQR_line_MHz": 4.95}, "Ge2": {"Vzz_1e21_V_per_m2": -5.74, "asymmetry": 0.14, "isotope": "73Ge", "quadrupole_coupling_size_MHz": 27.2, "highest_NQR_line_MHz": 4.53}}}, "structure": {"cell": {"a": 4.192, "c": 10.616}, "sites": [["La", "2g", 0, 0.5, 0.2593], ["Rh", "1a", 0, 0, 0], ["Rh", "1b", 0.5, 0.5, 0], ["Rh", "2g", 0, 0.5, 0.6489], ["Pd", "1c", 0.5, 0.5, 0.5], ["Ge", "1d", 0, 0, 0.5], ["Ge", "2g", 0, 0.5, 0.8784]], "relaxed_in": "r²SCAN", "starting_structure": "a calculated one from the Alexandria database"}, "ground_state": {"method": "r²SCAN", "program": "our DFT code", "energy_above_hull_meV_per_atom": 66, "magnetic_order": "none"}, "notes_on_the_results": {"notes": ["At Rh1, Rh2, Rh3, Pd, Ge1 and Ge2, a coarser mesh of k-points may change the gradient by up to a quarter, or by 0.04 × 10²¹ V/m² where it is small."]}, "run_times": {"this_property": ["Our DFT code, r²SCAN single point with electric field gradients (10 atoms, 2,250 k-points): 35 s on 16 vCPUs (AMD EPYC).", "Our DFT code, r²SCAN single point with electric field gradients (10 atoms, 968 k-points): 60 s on 4 vCPUs (AMD EPYC).", "Together these used 13 vCPU-minutes."]}}